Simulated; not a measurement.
{"formula": "Rb3Ti3O(PO4)3(P2O7)", "space_group": "Pca2_1", "property": "relaxed structure and ground state", "method": {"name": "B3LYP", "program": "dft", "in_general": "The crystal is relaxed with density functional theory in a plane-wave PAW code, using B3LYP, a hybrid functional that was fitted to molecules, with a fifth of exact exchange, with spin. DFT starts from a learned potential's guess (PET-MAD or PET-OMat) where that lies near the starting structure, and from the starting structure too where the guess goes far. A few collinear magnetic orders are tried wherever a moment survives, and the relaxation keeps the starting symmetry unless such an order lowers it. All this is at 0 K, for perfectly ordered crystals, without zero-point energy, spin–orbit coupling, a Hubbard U or long-range dispersion forces. Here r²SCAN relaxes each crystal first and searches its magnetic orders. B3LYP then relaxes it again on a coarser k-mesh, and its energy is corrected to the usual mesh by the change that r²SCAN shows between the two. In HSE06, where we tested it, that leaves an error of about 2 meV per atom in an insulator, and up to 20 in a metal. Where both functionals give a crystal no moments and a gap of over 0.15 eV, and r²SCAN shows that the coarser mesh displaces its structure, that is corrected in the same way."}, "values": {"volume_Å3_per_atom": 14.22, "density_g_per_cm3": 3.3, "band_gap_eV": 4.53, "least_direct_gap_eV": 4.57, "magnetic_order": "none"}, "structure": {"cell": {"a": 18.557, "b": 6.347, "c": 14.97}, "sites": [["Rb", "4a", 0.1504, 0.1344, 0], ["Rb", "4a", 0.1531, 0.1338, 0.5543], ["Rb", "4a", 0.1756, 0.1573, 0.2781], ["Ti", "4a", 0.0454, 0.7449, 0.1554], ["Ti", "4a", 0.0498, 0.7449, 0.3915], ["Ti", "4a", 0.1464, 0.7512, 0.7797], ["P", "4a", -0.0006, 0.2463, 0.4228], ["P", "4a", 0.0085, 0.7538, 0.6248], ["P", "4a", 0.1013, 0.2529, 0.7774], ["P", "4a", 0.2233, 0.6442, 0.1266], ["P", "4a", 0.2258, 0.6456, 0.4348], ["O", "4a", 0.0194, 0.7577, 0.0215], ["O", "4a", 0.0275, 0.7577, 0.5259], ["O", "4a", 0.0366, 0.4425, 0.1477], ["O", "4a", 0.0405, 0.0576, 0.1485], ["O", "4a", 0.0444, 0.4426, 0.3996], ["O", "4a", 0.048, 0.0575, 0.3987], ["O", "4a", 0.0542, 0.2493, 0.8615], ["O", "4a", 0.0577, 0.2489, 0.6908], ["O", "4a", 0.0696, 0.76, 0.8657], ["O", "4a", 0.0691, 0.7491, 0.2724], ["O", "4a", 0.0786, 0.7609, 0.6805], ["O", "4a", 0.1487, 0.7492, 0.123], ["O", "4a", 0.1484, 0.4521, 0.7788], ["O", "4a", 0.153, 0.0637, 0.7791], ["O", "4a", 0.1536, 0.7531, 0.4155], ["O", "4a", 0.2156, 0.7579, 0.8804], ["O", "4a", 0.2228, 0.41, 0.1292], ["O", "4a", 0.2263, 0.4117, 0.4307], ["O", "4a", 0.2397, 0.7291, 0.5356], ["O", "4a", 0.231, 0.7551, 0.6979]], "relaxed_in": "B3LYP", "starting_structure": "a measured one from the Crystallography Open Database", "before_relaxation": {"space_group": "Pca2_1", "cell": {"a": 18.281, "b": 6.293, "c": 14.773}, "sites": [["Rb", "4a", 0.1493, 0.1345, 0], ["Rb", "4a", 0.1544, 0.1315, 0.5541], ["Rb", "4a", 0.1751, 0.1556, 0.2783], ["Ti", "4a", 0.0444, 0.7429, 0.1531], ["Ti", "4a", 0.051, 0.7427, 0.3904], ["Ti", "4a", 0.1474, 0.7527, 0.7808], ["P", "4a", 0.0018, 0.246, 0.4208], ["P", "4a", 0.0098, 0.7555, 0.6241], ["P", "4a", 0.1029, 0.2556, 0.7772], ["P", "4a", 0.2228, 0.645, 0.1281], ["P", "4a", 0.2265, 0.6449, 0.4366], ["O", "4a", 0.0163, 0.7577, 0.0199], ["O", "4a", 0.0284, 0.7577, 0.5237], ["O", "4a", 0.0357, 0.4382, 0.1477], ["O", "4a", 0.0393, 0.0532, 0.1478], ["O", "4a", 0.0494, 0.4421, 0.396], ["O", "4a", 0.0506, 0.0568, 0.396], ["O", "4a", 0.054, 0.2557, 0.8624], ["O", "4a", 0.0594, 0.2524, 0.6902], ["O", "4a", 0.0672, 0.7606, 0.862], ["O", "4a", 0.071, 0.748, 0.269], ["O", "4a", 0.0819, 0.7624, 0.6776], ["O", "4a", 0.1481, 0.7482, 0.1167], ["O", "4a", 0.1518, 0.4552, 0.78], ["O", "4a", 0.1548, 0.0643, 0.7798], ["O", "4a", 0.1546, 0.7575, 0.4126], ["O", "4a", 0.2128, 0.7625, 0.887], ["O", "4a", 0.2221, 0.4075, 0.1323], ["O", "4a", 0.2277, 0.4116, 0.4312], ["O", "4a", 0.2347, 0.7253, 0.5399], ["O", "4a", 0.2357, 0.7586, 0.7039]]}}, "measured": ["The calculation began from the structure of COD 2010096 (Duhlev, Acta Crystallographica Section C, 1994, doi:10.1107/S010827019400079X)."], "notes_on_the_results": {"notes": ["Relaxed Rb₃Ti₃O(PO₄)₃(P₂O₇): space group Pca2_1, 124 atoms in the primitive cell, 14.22 Å³ per atom, 3.30 g/cm³", "Neighbours: Rb1 has 11 O at 2.83 to 3.45 Å [1 more O at 3.63 Å]. Rb2 has 10 O at 2.80 to 3.40 Å [1 more O at 3.53 Å]. Rb3 has 11 O at 2.88 to 3.58 Å [2 more O at 3.71 to 3.77 Å]. Ti1, Ti2 and Ti3 have 6 O at 1.81 to 2.06 Å [TiO₆ octahedron, uneven bonds, angles 84 to 95°]. P1, P2, P3, P4 and P5 have 4 O at 1.49 to 1.62 Å. O1, O2, O4, O6 and O15 have 1 P at 1.52 to 1.54 Å, 1 Ti at 1.96 to 2.06 Å (P–O–Ti 143 to 177°) and 2 Rb at 3.04 to 3.42 Å. O3 and O13 have 1 P at 1.54 Å and 1 Ti at 1.90 to 1.93 Å (P–O–Ti 144 to 150°). O5 has 1 P at 1.54 Å, 1 Ti at 1.93 Å (P–O–Ti 148°) and 2 Rb at 3.54 and 3.64 Å. O7, O8 and O12 have 1 P at 1.53 to 1.54 Å, 1 Ti at 1.98 to 1.99 Å (P–O–Ti 137 to 149°) and 1 Rb at 2.80 to 3.06 Å. O9, O11, O16 and O20 have 1 P at 1.53 to 1.55 Å, 1 Ti at 1.92 to 1.99 Å (P–O–Ti 149 to 171°) and 1 Rb at 3.22 to 3.45 Å. O10 has 2 Ti at 1.81 and 1.82 Å (154° apart) and 1 Rb at 3.26 Å. O14 has 1 P at 1.54 Å, 1 Ti at 1.99 Å (P–O–Ti 138°) and 3 Rb (1 at 3.24, 1 at 3.34 and 1 at 3.40 Å). O17 and O18 have 1 P at 1.49 Å and 3 Rb at 2.88 to 3.11 Å. O19 has 2 P at 1.62 Å (138° apart) and 2 Rb at 3.04 and 3.33 Å. The shortest Ti–Ti distance is 3.53 Å, Rb–P 3.53 Å, Rb–Rb 3.74 Å and Rb–Ti 3.90 Å.", "Formation energy: −2.739 eV per atom, from bcc Rb (space group Im-3m), hcp Ti (space group P6_3/mmc), black P (space group Cmce; measured enthalpies usually start from red P or else from white P, which lies higher) and O₂ molecules.", "Magnetism: no moments.", "r²SCAN had relaxed the crystal to 13.88 Å³ per atom.", "Band gap (B3LYP): 4.53 eV, indirect, from Γ to the zone-boundary point k = (0, 0.5, 0). The least direct gap is 4.57 eV, at Γ. On this structure r²SCAN's gap is 3.00 eV, from Γ to a point near k = (0, 0.3, 0), and its least direct gap is 3.04 eV. Here k is in the reciprocal axes of the conventional cell."]}, "run_times": {"this_calculation": ["The learned potential PET-MAD, first guess at the structure, which DFT may not use (124 atoms): 45 s on 4 vCPUs (AMD EPYC).", "r²SCAN single point, 4 runs (124 atoms): from 18 s (3 k-points) to 2.9 min (30 k-points) on 16 vCPUs, summing to 6.4 min.", "r²SCAN relaxation (124 atoms, 6 k-points, 8 steps): 91 s on 16 vCPUs (Intel Xeon).", "B3LYP relaxation (124 atoms, 3 k-points, 9 steps): 5.4 min on 32 vCPUs (AMD EPYC).", "r²SCAN single point with band energies, 3 runs (124 atoms, 6 k-points): from 74 s (bands at 12 k-points) to 2.0 min (bands at 10 k-points) on 16 vCPUs, summing to 5.0 min.", "B3LYP single point with band energies (124 atoms, 4 k-points, bands at 1 k-point): 3.2 min on 32 vCPUs (AMD EPYC).", "Together these used 8.1 vCPU-hours."]}}